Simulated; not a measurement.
{"material": "amorphous Si₆₇N₃₃ at 2.723 g/cm³", "nominal_atomic_percent": {"N": 33.0, "Si": 67.0}, "how_its_cells_were_made": "Learned potentials (NEPs) cooled 6 melts of about 100 atoms (starting temperature 3100 to 3300 K) at 5.4 to 86 K/ps, at the stated density. Of several coolings of each, the amorphous one of lowest energy was annealed by the learned potential PET-MAD. The amorphous ones were 6 from NEP89. VASP, in r²SCAN+rVV10 without spin, then relaxed each glass's atoms at 0 K. Springs hindered gas molecules from forming while it was hot. The density is an input. So fast a quench leaves far more dangling bonds than a real film has, and the composition may really crystallise or unmix.", "cell": "Number 6 of 6. One cell's values scatter about the glass's.", "atoms_in_the_cell": {"N": 34, "Si": 69}, "structure": {"method": "A learned potential's quench, last relaxed in r²SCAN+rVV10 by our DFT code.", "cubic_cell_side_angstrom": 11.376, "positions_angstrom": {"N": [[8.53, 0.2, 6.86], [6.87, 1.08, 3.59], [8.82, 2.85, 2.76], [1.09, 0.13, 4.64], [8.16, 10.06, 2.98], [6.3, 3.23, 1.95], [2.96, 0.57, 0.24], [6.97, 9.07, 0.69], [5.81, 0.28, 0.29], [3.92, 11.06, 4.91], [2.84, 9.44, 9.39], [0.23, 0.28, 2.04], [5.84, 1.27, 6.3], [2.12, 10.83, 7.07], [9.2, 9.28, 5.45], [9.6, 10.07, 0.52], [4.06, 9.44, 0.49], [5.52, 8.59, 9.72], [2.98, 1.82, 6.14], [1.09, 9.86, 0.07], [4.3, 3.35, 7.49], [4.91, 3.17, 4.5], [8.29, 2.6, 5.57], [10.97, 9.49, 3.35], [6.58, 10.22, 5.32], [3.37, 6.99, 10.83], [2.53, 10.35, 2.54], [5.39, 10.22, 2.72], [7.46, 9.18, 7.77], [9.61, 0.51, 4.22], [9.16, 7.73, 2.09], [4.31, 1.3, 2.48], [3.08, 1.04, 8.91], [4.83, 10.37, 7.59]], "Si": [[10.62, 7.76, 9.26], [7.27, 1.06, 11.04], [4.63, 2.46, 6.04], [0.87, 3.49, 8.23], [3.95, 8.57, 10.41], [2.78, 6.64, 7.48], [8.47, 9.22, 1.54], [5.6, 10.06, 1.01], [10.36, 2.27, 8.63], [3.29, 10.76, 8.32], [5.74, 8.92, 8.03], [5.53, 4.55, 1.1], [2.26, 1.52, 10.37], [7.96, 10.02, 6.37], [9.12, 4.15, 5.6], [2.93, 5.77, 9.64], [6.94, 8.06, 10.6], [8.94, 4.48, 11.12], [0.61, 6.81, 1.57], [0.95, 10.59, 3.2], [5.39, 3.92, 8.69], [1.2, 8.15, 6.6], [4.36, 3.41, 10.82], [9.4, 4.47, 3.26], [3.97, 11.08, 3.19], [2.08, 3.21, 2.62], [6.41, 6.67, 3.9], [10.66, 6.23, 11.03], [4.55, 7.65, 4.79], [0.88, 4.77, 10.16], [11.37, 4.65, 6.41], [2.87, 2.38, 7.78], [2.46, 0.28, 5.64], [9.53, 10.21, 4.01], [8.54, 8.99, 9.16], [2.85, 6.43, 1.06], [8.13, 6.34, 2.29], [10.61, 7.8, 3.12], [6.73, 5.82, 8.06], [3.55, 4.23, 4.07], [5.26, 11.05, 6.05], [2.61, 10.36, 0.8], [7.16, 2.42, 9.03], [4.46, 1.33, 0.7], [7.48, 1.62, 6.84], [0.54, 10.27, 7.55], [10.24, 0.6, 7.06], [9.46, 7.52, 5.38], [7.16, 5.92, 0.21], [2.13, 7.57, 4.45], [11.14, 1.35, 10.56], [5.61, 2.22, 3.19], [10.97, 3.28, 0.65], [2.11, 5.42, 5.55], [0.21, 1.94, 2.54], [10.82, 6.79, 7.11], [7.64, 5.96, 5.82], [0.22, 4.7, 2.47], [6.74, 10.71, 3.64], [11.12, 10.86, 0.6], [7.87, 2.82, 1.27], [4.98, 7.03, 6.98], [8.97, 10.94, 10.46], [11.09, 1.25, 4.87], [1.07, 9.38, 9.71], [4.44, 5.86, 2.69], [8.4, 1.75, 4.04], [8.8, 4.04, 8.82], [2.4, 4.13, 0.48]]}}, "density": {"method": "It's an input.", "g_per_cm3": 2.72}, "pressure": {"method": "The static pressure at that density, in r²SCAN+rVV10 by our DFT code.", "known_error": "It was within 1.5 GPa of VASP's in 19 films. It depends on the quench, and isn't a prediction of a deposited film's stress.", "gpa": 1.0}, "thermal_conductivity": {"method": "Calculated by the harmonic theory of Allen and Feldman, in r²SCAN+rVV10 without spin, by our plane-wave PAW DFT code. That relaxed the cell's atoms again at its volume, to 0.003 eV/Å, and found its force constants by perturbation theory, at 500 eV and the k-point (¼, ¼, ¼). They were interpolated to 4×4×4 wavevectors. The long-ranged forces of the Born charges are left out in this cell, where the filled and empty levels at that k-point, which may be a defect's, lie within 0.5 eV, and the levels there are smeared by 0.05 eV. A mode's diffusivity sums its couplings to the others by the heat flux, and we gave that sum's delta function a Gaussian's standard deviation of 1.3 meV, which is four spacings of the lower half of the modes. The modes have Bose–Einstein statistics, and the structure is frozen at every temperature. Anharmonicity, the long free paths of sound waves, any electrons' heat and a film's interfaces are left out.", "known_error": "It failed its check, and can read far too low. For 17 films of silicon nitride, silicon and carbon at room temperature, it gave a median 0.7 of the measured value, and 0.4 to 1.0 for eight in ten. It told them apart no better than one constant does. Hydrogenated silicon came out at a third of the measured value, and a bulk diamond-like carbon at under a tenth. Three carbon films read 0.8 to 1.5 at room temperature, and 0.4 to 0.9 at 100 K.", "cautions": ["Some of these results are doubtful; see the notes after them."], "at_300_k_w_per_m_k": 0.847, "along_x_y_and_z_at_300_k_w_per_m_k": [0.974, 0.604, 0.964], "by_temperature_w_per_m_k": {"100 K": 0.408, "150 K": 0.592, "200 K": 0.713, "250 K": 0.793, "300 K": 0.847, "400 K": 0.913, "500 K": 0.949, "600 K": 0.97}, "notes_on_the_results": {"cautions": ["In this cell, halving or doubling the Gaussian changes the value at 100 K by 11%."]}}, "run_times": ["r²SCAN+rVV10 relaxation, perturbation theory and Allen–Feldman sums in our DFT code (103 atoms): 602 s on 16 vCPUs (AMD EPYC)."]}